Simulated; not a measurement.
{"material": "amorphous Ge₃₅As₃₀S₃₅", "nominal_atomic_percent": {"As": 30.0, "Ge": 35.0, "S": 35.0}, "how_its_cells_were_made": "A learned potential (a NEP) cooled 6 melts of about 100 atoms (starting temperature 1200 K) at 0.7 K/ps, under 0.3 GPa, and another, PET-MAD, annealed them. VASP, in r²SCAN+rVV10 without spin, then relaxed each glass's atoms and volume at 0 K. The melts were cooled under a load, which was chosen to bring six trial glasses near their measured densities. So fast a quench leaves more disorder than a real glass has, and the composition may really crystallise or unmix.", "cell": "Number 4 of 6. One cell's values scatter about the glass's.", "atoms_in_the_cell": {"As": 30, "Ge": 35, "S": 35}, "structure": {"method": "A learned potential's quench, last relaxed in r²SCAN+rVV10 by our DFT code.", "cubic_cell_side_angstrom": 13.469, "positions_angstrom": {"As": [[3.97, 6.97, 1.69], [8.39, 9.13, 7.75], [0.68, 12.52, 10.44], [0.47, 6.04, 0.36], [6.38, 1.4, 1.11], [7.43, 7.5, 2.08], [4.14, 0.32, 8.75], [10.27, 8.05, 13.15], [4.57, 4.77, 0.84], [4.38, 3.22, 7.47], [2.92, 1.96, 10.19], [1.96, 0.48, 11.96], [5.23, 8.36, 5.18], [5.47, 7.06, 8.63], [9.12, 7.53, 3.91], [9.12, 5.04, 3.78], [1.16, 1.31, 8.63], [7.4, 5.49, 8.69], [8.07, 5.11, 1.51], [5.18, 12.69, 1.32], [0.7, 12.91, 3.52], [12.07, 4.53, 0.9], [9.28, 7.09, 8.73], [2.86, 1.29, 6.83], [11.33, 12.39, 12.99], [5.6, 6.53, 3.52], [1.96, 4.55, 4.17], [3.86, 6.97, 6.79], [12.51, 9.66, 2.41], [6.09, 9.41, 8.63]], "Ge": [[7.55, 12.73, 11.11], [2.59, 11.84, 8.91], [11.56, 4.88, 3.26], [13.23, 3.23, 4.0], [12.32, 9.59, 8.13], [7.75, 12.85, 4.74], [0.22, 11.62, 12.8], [3.08, 4.39, 12.19], [7.54, 7.71, 5.85], [10.87, 0.6, 11.21], [10.03, 5.63, 0.09], [4.34, 4.82, 5.5], [0.43, 8.08, 3.63], [6.25, 1.97, 6.48], [4.98, 1.82, 3.06], [3.94, 10.16, 11.92], [8.97, 0.2, 7.96], [12.89, 6.43, 8.22], [11.2, 4.14, 10.6], [2.55, 8.7, 0.01], [3.96, 12.56, 12.57], [4.95, 6.37, 10.9], [10.57, 7.76, 10.74], [3.27, 3.45, 2.44], [6.93, 10.62, 1.9], [11.67, 0.52, 1.49], [13.16, 3.1, 7.8], [12.66, 8.2, 0.4], [0.3, 1.54, 2.27], [1.72, 6.39, 2.49], [10.9, 6.57, 6.62], [6.22, 9.54, 11.15], [0.88, 10.89, 5.64], [8.2, 0.4, 2.44], [0.87, 11.22, 1.74]], "S": [[12.4, 6.14, 10.6], [2.86, 11.37, 6.74], [0.56, 8.27, 8.68], [7.14, 10.76, 4.22], [12.47, 6.52, 4.53], [6.61, 7.46, 11.98], [1.85, 2.48, 0.99], [6.61, 2.74, 4.37], [8.73, 1.06, 11.74], [12.99, 11.55, 7.51], [11.88, 12.79, 3.42], [1.53, 8.62, 5.42], [2.85, 6.65, 11.4], [12.23, 2.43, 11.61], [7.91, 10.74, 12.06], [7.53, 12.28, 8.94], [9.6, 12.71, 6.06], [9.9, 1.85, 2.0], [2.87, 10.3, 1.8], [8.74, 11.98, 1.41], [0.32, 9.37, 12.26], [5.57, 0.25, 11.48], [11.2, 8.86, 6.37], [3.16, 9.87, 9.82], [11.02, 3.67, 8.44], [9.29, 4.61, 11.62], [12.68, 2.08, 5.84], [1.0, 4.92, 7.81], [5.99, 13.26, 6.1], [4.05, 13.2, 3.21], [5.27, 4.24, 11.1], [10.97, 0.08, 9.02], [7.44, 5.45, 6.46], [8.16, 2.27, 7.66], [11.1, 9.83, 10.03]]}}, "density": {"method": "The volume that VASP's r²SCAN+rVV10 gave after the learned potential's quench.", "known_error": "It was about 4% under the measured density in 32 chalcogenide glasses and films.", "g_per_cm3": 4.02}, "thermal_conductivity": {"method": "Calculated by the harmonic theory of Allen and Feldman, in r²SCAN+rVV10 without spin, by our plane-wave PAW DFT code. That relaxed the cell's atoms again at its volume, to 0.003 eV/Å, and found its force constants by perturbation theory, at 300 eV and Γ. They were interpolated to 4×4×4 wavevectors, with the long-ranged forces of the Born charges. A mode's diffusivity sums its couplings to the others by the heat flux, and we gave that sum's delta function a Gaussian's standard deviation of 0.57 meV, which is four spacings of the lower half of the modes. The modes have Bose–Einstein statistics, and the structure is frozen at every temperature. Anharmonicity, the long free paths of sound waves, any electrons' heat and a film's interfaces are left out.", "known_error": "It usually reads low, and it failed its check on changes. For about 35 chalcogenide glasses and films at room temperature, it gave a median of about 0.75 of the measured value, and 0.6 to 1.15 for eight in ten. Most bulk selenides read about 0.7, as did Ge₂Sb₂Te₅, the best-measured film, while one laboratory's films and two Te-rich glasses mostly read high. It followed the changes among bulk Ge–Ga–Se glasses, but among like tellurides it did worse than assuming none. Other temperatures are unchecked, and many such glasses soften or crystallise below 600 K.", "at_300_k_w_per_m_k": 0.224, "along_x_y_and_z_at_300_k_w_per_m_k": [0.204, 0.203, 0.265], "by_temperature_w_per_m_k": {"100 K": 0.189, "150 K": 0.208, "200 K": 0.217, "250 K": 0.221, "300 K": 0.224, "400 K": 0.227, "500 K": 0.228, "600 K": 0.229}}, "dielectric_response": {"method": "Perturbation theory in r²SCAN+rVV10 by our DFT code, on one shifted k-point, with the ions' part from the harmonic modes at Γ. One soft mode can dominate that part in a cell.", "known_error": "These weren't checked against measurements, and defect levels in a quenched cell's gap can inflate them. In 99 chalcogenide cells the electronic constant was a median 6% above that of a method in VASP, and the static one 9%. In this cell, the program warned that the k-points may be too few for this response.", "electronic_dielectric_constant": 10.8, "static_dielectric_constant": 15.6, "mean_born_charges_e": {"As": -0.15, "Ge": 2.04, "S": -1.92}}, "run_times": ["r²SCAN+rVV10 relaxation, perturbation theory with a field and Allen–Feldman sums in our DFT code (100 atoms): 640 s on 16 vCPUs (AMD EPYC)."]}